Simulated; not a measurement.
{"formula": "RbK2AgF6", "space_group": "P2_1/c", "property": "electric field gradients and quadrupole couplings", "method": {"name": "r²SCAN", "program": "dft", "known_error": "In our tests on 74 crystals, none a known magnet or with a U, 83 quadrupole couplings lay typically 10% from the measured ones, but small ones can be far off, and in four salts with nearly degenerate d orbitals Fe's Mössbauer splittings were mostly 1.6 to 3 times too large."}, "notes": ["The gradients are for atoms at rest. Vzz is the tensor's principal value of largest size. A coupling is the size of eQVzz/h, for the isotope's tabulated quadrupole moment Q (Stone, IAEA, INDC(NDS)-0833, 2021). A site's number counts its element's sites in the structure's order.", "The gradients are those of the magnetic state, whose order, uneven filling of the orbitals or slight distortion can give a site a gradient or an asymmetry that the structure's symmetry forbids. Where it makes a site's atoms differ, the largest is given. An NQR line leaves out the hyperfine field of that order, which would split it.", "The remaining notes are on the crystal's structure and ground state.", "r²SCAN can choose the wrong magnetic order, or give one to a crystal that really has none."], "caution": "Some of these results are doubtful; see the notes after them.", "values": {"sites": {"Rb": {"Vzz_1e21_V_per_m2": -4.29, "asymmetry": 0.36, "isotope": "87Rb", "quadrupole_coupling_size_MHz": 13.9, "highest_NQR_line_MHz": 7.07}, "K": {"Vzz_1e21_V_per_m2": 1.66, "asymmetry": 0.88, "Vzz_axis": "at 69° to its shortest bond (to F)", "isotope": "39K", "quadrupole_coupling_size_MHz": 2.42, "highest_NQR_line_MHz": 1.36}, "Ag": {"Vzz_1e21_V_per_m2": 1.02, "asymmetry": 0.29}, "F1": {"Vzz_1e21_V_per_m2": 12.8, "asymmetry": 0.08}, "F2": {"Vzz_1e21_V_per_m2": 13.2, "asymmetry": 0.07}, "F3": {"Vzz_1e21_V_per_m2": 13.1, "asymmetry": 0.03}}}, "structure": {"cell": {"a": 6.222, "b": 6.671, "c": 10.649, "beta": 123.98}, "sites": [["Rb", "2a", 0, 0, 0], ["K", "4e", 0.2192, 0.0547, 0.7374], ["Ag", "2d", 0.5, 0, 0.5], ["F", "4e", 0.1847, 0.1643, 0.4603], ["F", "4e", 0.2561, 0.7489, 0.4111], ["F", "4e", 0.4106, 0.0807, 0.2872]], "relaxed_in": "r²SCAN", "starting_structure": "a calculated one from the Alexandria database"}, "ground_state": {"method": "r²SCAN", "program": "dft", "energy_above_hull_meV_per_atom": 20, "magnetic_order": "ferromagnetic", "kind_of_order_is_decided_in_this_method": false}, "notes_on_the_results": {"notes": ["Where the asymmetry is near 1, Vzz's sign and axis say little.", "The remaining notes are on the crystal's structure and ground state.", "The magnetic order is undecided, since the lowest states are too close to rank with confidence.", "The gap depends on the order: in r²SCAN and on the same k-points, another state, with opposed spins and no net moment, has a gap that is 0.12 eV wider.", "Without a U, the gap in r²SCAN of a compound with moments on an open d shell can be several times too narrow."]}, "run_times": {"this_property": ["r²SCAN single point with electric field gradients (20 atoms, 108 k-points, spin-polarised): 49 s on 16 vCPUs (Intel Xeon)."]}}